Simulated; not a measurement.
{"film": "amorphous In–Ga oxide (In:Ga = 1:5)", "defect": "one added H", "method": "Plane-wave PAW DFT in VASP 6.6.1, with the potentials In_d, Ga_d_GW, Zn, O and H, at 450 eV, in a periodic amorphous cell of about 72 metal atoms, made self-consistent at the one k-point (¼, ¼, ¼). Each run begins with a rough one in PBEsol, which in a charged cell gives a BRMIX warning, as it starts from neutral atoms. Every run is a single point at a structure that r²SCAN relaxed in our DFT code, in a cell that a learned potential had quenched. A defect's structure is a minimum from a search about one site. It needn't be the lowest there, nor its charge the stable one. The cell has one defect for about 100 O, and a uniform background cancels any charge. Its O are matched to the perfect film's by the least movement, which also names any vacant site, and a distance from the defect is from the nearest of that site and its H. The O K edge is the absorption of X-rays by one O's 1s electron, in the dipole approximation, as the mean of three polarisations. The cell is made self-consistent, without spin, with a whole 1s electron or half of one taken from that O and from the cell, in the meta-GGA r²SCAN or LAK. With that density held, the empty levels are found at four special k-points. A line's energy is its level, plus the cost in total energy of the whole hole in the same functional, plus one constant for each method, which puts crystalline ZnO's highest peak at 537.6 eV, the median of seven published spectra, which span 1.1 eV. Lines are Gaussians, 1 eV wide at half height, and there are no vibrations or excitations of a second electron. Everything is for 528 to 548 eV. The edge is where the cross-section first reaches 0.25 Mb, the mean energy is weighted by it, and a peak is a maximum that stands out by 3% of the highest. An initial-state shift is the depth of r²SCAN's 1s level with no hole, less the mean in the perfect cell. For that, the levels of the half of the atoms that lie furthest from the defect are aligned with the perfect cell's. The O is the hydroxyl's, or at a vacancy the one within 4 Å whose level the vacancy changes most, up or down. It's compared with the O at the same site of the perfect film. A film's spectrum would be the mean over all its O. The initial-state shifts aren't corrected for the charged defect's periodic images or background. In, Ga and Zn count as bonded to O within 2.65, 2.35 and 2.5 Å, and to H within 2.45, 2.2 and 2.25, and H to O within 1.3.", "film's_making": "The film is modelled by 8 cubic, periodic and stoichiometric cells of 180 atoms, with no surface and no hydrogen of their own. A learned potential cooled each from a melt, at 10 K/ps from 1,900 to 700 K, at no pressure. r²SCAN relaxed the cells to zero pressure, though a cube keeps a shear stress of about 1 GPa, and aged them: it put a vacancy (neutral, and +2) or a proton at each O, or a hydride beside each metal atom, relaxed, undid that and relaxed again, and kept any form that was over 0.04 eV lower with no O–O or metal–metal bond. A wider search can still find lower ones. A sputtered or ALD film isn't made so, and its structure may differ.", "known_errors": "At three sites in r²SCAN with a whole hole, a 3×3×3 mesh in place of the four k-points changed the cross-section by 1% on average, and moved the edge and peaks by at most 0.1 eV, though a faint peak can come or go. No larger cell was tried, and no second code has repeated a spectrum.", "lab_check": "Six measured peaks of crystalline β-Ga₂O₃, In₂O₃ and Mg(OH)₂ were compared with our nearest ones. On the scale that we had fixed beforehand, from the highest peaks of ZnO and MgO, r²SCAN's with a whole hole were 1.0 eV off on average, or 30% of the peaks' spacing, which misses our bar of 15%. That matched different peaks of MgO, so after seeing the spectra we set the scale here on ZnO alone. On it the miss is 0.5 eV (15%) with a whole hole in either functional, which is no fresh test. Half a hole does as well on the oxides, but gives no separate first peak in the hydroxide. The heights weren't checked, and we found no measured spectrum of a film like these or of a defect.", "series": "O K edges: added H atoms in amorphous In–Ga oxide (In:Ga = 1:5)", "cell": {"name": "cell 8, site 99", "atoms_with_no_defect": "In12 Ga60 O108", "side_Å": 12.98, "film's_density_g/cm³": 5.5}, "charge": "+1", "hydrogen_is": "a hydroxyl", "atoms_within_4_Å_of_the_defect_or_described_below,_by_their_numbers_in_this_cell,_xyz_in_Å": "H 180: 0.00 0.00 0.00; O 121: -0.63 -0.16 0.73; O 137: 1.36 -0.39 -1.20; Ga 41: -2.39 -0.27 -0.23; O 99: -1.58 0.27 -1.85; Ga 58: 0.73 -2.11 -1.39; Ga 38: 0.14 -1.99 1.82; O 177: -0.38 -2.68 0.02; In 7: -0.29 1.14 2.51; In 10: 2.83 -0.09 0.39; O 94: 1.80 1.47 1.81; O 141: 2.07 -1.71 1.44; Ga 68: 1.86 1.11 -2.27; O 89: -2.90 1.38 0.42; O 98: 2.61 1.80 -0.68; O 130: 0.34 -0.75 3.15; O 179: -0.21 -2.05 -2.92; Ga 26: -0.88 -0.34 -3.51; O 112: -3.30 -1.30 1.06; Ga 37: 2.12 2.98 0.66; O 95: -0.96 3.10 2.14; O 101: -1.73 3.35 -1.02; O 79: -2.19 0.46 3.30; O 72: 0.92 2.62 -2.87", "O": "atom 121", "is": "a hydroxyl's O", "neighbours_(and_how_many_O_each_metal_has)": "Ga at 2.00 Å (5 O), In at 2.23 Å (6 O), Ga at 2.26 Å (6 O); H at 0.981 Å", "from_the_defect_Å": 0.98, "in_the_perfect_film": "Ga at 1.86 Å (4 O), Ga at 1.94 Å (6 O), In at 2.13 Å (6 O)", "moved_from_there_Å": 0.18, "initial-state_shift_in_r²SCAN_eV": 0.73, "of_which_the_change_from_the_perfect_film_eV": 1.29, "absorption_in_the_perfect_film": {"cross-section_in_Mb_at_every_0.5_eV_from_528_eV": {"r²SCAN, whole hole": "0.00 0.00 0.00 0.00 0.00 0.00 0.02 0.09 0.24 0.43 0.58 0.75 0.86 0.77 0.64 0.55 0.52 0.63 0.85 1.09 1.21 1.14 0.98 0.82 0.74 0.67 0.53 0.43 0.39 0.37 0.33 0.32 0.36 0.35 0.29 0.29 0.34 0.37 0.37 0.37 0.35", "r²SCAN, half a hole": "0.00 0.00 0.00 0.00 0.01 0.02 0.07 0.14 0.25 0.37 0.50 0.71 0.81 0.78 0.68 0.53 0.50 0.62 0.85 1.06 1.17 1.20 1.19 1.16 1.18 1.02 0.76 0.62 0.57 0.49 0.43 0.46 0.48 0.39 0.34 0.38 0.41 0.42 0.43 0.42 0.39", "LAK, whole hole": "0.00 0.00 0.00 0.00 0.00 0.01 0.03 0.11 0.26 0.44 0.57 0.72 0.81 0.74 0.64 0.55 0.51 0.61 0.81 1.03 1.13 1.08 0.94 0.79 0.73 0.69 0.53 0.42 0.38 0.36 0.33 0.32 0.35 0.33 0.29 0.29 0.34 0.36 0.37 0.37 0.35"}, "peaks_in_eV_(and_Mb)": {"r²SCAN, whole hole": "534.0 (0.86), 538.0 (1.21), 544.2 (0.37)", "r²SCAN, half a hole": "534.0 (0.81), 538.6 (1.20), 543.8 (0.48), 547.1 (0.43)", "LAK, whole hole": "534.0 (0.81), 538.0 (1.13), 544.1 (0.36)"}, "edge_eV": {"r²SCAN, whole hole": 532.03, "r²SCAN, half a hole": 531.99, "LAK, whole hole": 531.97}, "mean_energy_eV": {"r²SCAN, whole hole": 538.81, "r²SCAN, half a hole": 539.2, "LAK, whole hole": 538.82}}, "absorption_with_the_defect": {"cross-section_in_Mb_at_every_0.5_eV_from_528_eV": {"r²SCAN, whole hole": "0.00 0.00 0.00 0.00 0.00 0.00 0.00 0.00 0.00 0.01 0.05 0.14 0.33 0.54 0.74 0.99 1.14 1.07 0.96 0.84 0.92 1.20 1.35 1.28 0.99 0.80 0.72 0.65 0.61 0.57 0.50 0.41 0.37 0.38 0.38 0.38 0.34 0.29 0.28 0.29 0.31", "r²SCAN, half a hole": "0.00 0.00 0.00 0.00 0.00 0.00 0.00 0.00 0.01 0.03 0.08 0.16 0.29 0.43 0.59 0.76 0.83 0.83 0.73 0.60 0.65 0.89 1.27 1.53 1.45 1.28 1.14 1.04 0.98 0.92 0.75 0.62 0.56 0.52 0.52 0.49 0.40 0.35 0.34 0.36 0.39", "LAK, whole hole": "0.00 0.00 0.00 0.00 0.00 0.00 0.00 0.00 0.00 0.02 0.05 0.14 0.32 0.54 0.74 1.00 1.17 1.07 0.93 0.83 0.87 1.11 1.25 1.22 0.99 0.78 0.72 0.64 0.59 0.56 0.52 0.43 0.37 0.36 0.37 0.38 0.35 0.30 0.28 0.29 0.31"}, "peaks_in_eV_(and_Mb)": {"r²SCAN, whole hole": "536.0 (1.14), 539.1 (1.36)", "r²SCAN, half a hole": "536.3 (0.84), 539.6 (1.53)", "LAK, whole hole": "536.0 (1.17), 539.2 (1.26)"}, "edge_eV": {"r²SCAN, whole hole": 533.82, "r²SCAN, half a hole": 533.85, "LAK, whole hole": 533.83}, "mean_energy_eV": {"r²SCAN, whole hole": 539.53, "r²SCAN, half a hole": 540.3, "LAK, whole hole": 539.55}}, "change_from_the_perfect_film_eV": {"edge": {"r²SCAN, whole hole": 1.79, "r²SCAN, half a hole": 1.86, "LAK, whole hole": 1.85}, "mean energy": {"r²SCAN, whole hole": 0.72, "r²SCAN, half a hole": 1.09, "LAK, whole hole": 0.73}}, "run_times": ["r²SCAN ground state, with core levels and field gradients, in VASP, 2 runs (180 to 181 atoms): 735 to 1,000 s each on 16 vCPUs (AMD EPYC, Intel Xeon).", "r²SCAN single point with a core hole, and its absorption at that density, in VASP, 2 runs (180 to 181 atoms): 2,669 to 3,986 s each on 16 vCPUs (AMD EPYC).", "r²SCAN single point with half a core hole, and its absorption at that density, in VASP, 2 runs (180 to 181 atoms): 2,219 to 2,789 s each on 16 vCPUs (AMD EPYC, Intel Xeon).", "LAK single point with a core hole, and its absorption at that density, in VASP, 2 runs (180 to 181 atoms): 2,567 to 2,849 s each on 16 vCPUs (AMD EPYC, Intel Xeon).", "LAK ground state, with core levels and field gradients, in VASP, 2 runs (180 to 181 atoms): 952 to 1,049 s each on 16 vCPUs (AMD EPYC)."]}